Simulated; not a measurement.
{"formula": "KTeF5", "space_group": "Pbcm", "property": "electric field gradients and quadrupole couplings", "method": {"name": "r²SCAN", "program": "dft", "known_error": "In our tests on 74 crystals, 83 quadrupole couplings of various elements lay typically 10% from the measured ones, and within 25% four times in five, though small ones can be far off."}, "notes": ["The gradients are for atoms at rest. Vzz is the tensor's principal value of largest size. A coupling is the size of eQVzz/h, for the isotope's tabulated quadrupole moment Q (Stone, IAEA, INDC(NDS)-0833, 2021). A site's number counts its element's sites in the structure's order.", "Spin–orbit coupling is left out, which can move the gradients at and beside Te. In our tests it moved some heavy elements' by next to nothing, and Bi's in Bi₂Se₃ by over half.", "The remaining notes are on the crystal's structure and ground state.", "The gap of a halide in r²SCAN is typically 25 to 35% too narrow, by our tests."], "structure": {"cell": {"a": 4.665, "b": 9.184, "c": 11.32}, "sites": [["K", "4c", 0.0071, 0.25, 0], ["Te", "4d", 0.3809, 0.0609, 0.25], ["F", "4d", 0.0968, 0.2089, 0.25], ["F", "8e", 0.1161, 0.512, 0.6268], ["F", "8e", 0.4717, 0.693, 0.1259]], "relaxed_in": "r²SCAN", "starting_structure": "a measured one from the Crystallography Open Database"}, "values": {"sites": {"K": {"Vzz_1e21_V_per_m2": -0.44, "asymmetry": 0.22, "Vzz_axis": "at 47° to its shortest bond (to F)", "isotope": "39K", "quadrupole_coupling_size_MHz": 0.637, "highest_NQR_line_MHz": 0.321}, "Te": {"Vzz_1e21_V_per_m2": -41.2, "asymmetry": 0.06}, "F1": {"Vzz_1e21_V_per_m2": 17.8, "asymmetry": 0.05}, "F2": {"Vzz_1e21_V_per_m2": 12.6, "asymmetry": 0.1}, "F3": {"Vzz_1e21_V_per_m2": 12.5, "asymmetry": 0.1}}}, "ground_state": {"method": "r²SCAN", "program": "dft", "energy_above_hull_meV_per_atom": 0, "magnetic_order": "none"}, "run_times": {"this_property": ["r²SCAN single point with electric field gradients (28 atoms, 84 k-points): 12 s on 16 vCPUs (AMD EPYC)."]}}